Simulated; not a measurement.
{"formula": "MgCoTi(PO4)3", "space_group": "R3c", "property": "effective masses", "method": {"name": "r²SCAN+U without spin–orbit coupling or phonons, as the bare bands' conductivity masses, averaged over each edge's carriers at 300 K", "program": "The DFT code and BoltzTraP2 26.3.1"}, "notes": ["A carrier's mass is the harmonic mean over directions.", "The distance to the next band is the least at one k-point, among the states within 0.1 eV of the edge.", "The moments are held in their order, which a real crystal may have lost at 300 K. Another order, even of nearly the same energy, can halve or double a heavy mass.", "Values are capped at 50 mₑ. A heavier mass is only rough, and the interpolation's noise can make it far too light.", "These masses can depend strongly on the U, and with the same U two codes differed by a quarter in one of our tests. Real carriers in such a crystal may hop as small polarons, which are left out.", "Coordinates of k are in the reciprocal axes of the conventional cell.", "The remaining notes are on the crystal's structure and ground state.", "In our tests on oxides, the gap in r²SCAN with a U missed measured ones by 0.5 eV on average, and was about as often too wide as too narrow.", "r²SCAN+U can choose the wrong magnetic order, or give one to a crystal that really has none."], "caution": "Some of these results are doubtful; see the notes after them.", "structure": {"cell": {"a": 8.545, "c": 20.336}, "sites": [["Mg", "6a", 0, 0, -0.0002], ["Co", "6a", 0, 0, 0.1407], ["Ti", "6a", 0, 0, 0.3527], ["P", "18b", -0.0009, 0.2947, 0.2453], ["O", "18b", 0.0037, 0.191, 0.3068], ["O", "18b", 0.0191, 0.1822, 0.922], ["O", "18b", 0.1426, 0.4636, 0.8504], ["O", "18b", 0.1661, 0.4826, 0.2384]], "relaxed_in": "r²SCAN+U (U = 2.3 eV on Co and 1.4 eV on Ti)", "starting_structure": "a calculated one from the Materials Project"}, "values": {"electron_mass_mₑ": "over 50", "electron_masses_by_direction_mₑ": {"in the ab plane": "over 50", "along c": "over 50"}, "electron_density_of_states_mass_mₑ": 35, "effective_density_of_conduction_states_at_300_K_per_cm3": 5.2e+21, "conduction_bottom_at": "zone-boundary point k = (0.5, 0, 0.5)", "distance_to_the_next_conduction_band_of_its_spin_eV": 0.0, "hole_mass_mₑ": 2.5, "hole_masses_by_direction_mₑ": {"in the ab plane": 1.8, "along c": 13}, "hole_density_of_states_mass_mₑ": 3.0, "effective_density_of_valence_states_at_300_K_per_cm3": 1.3e+20, "valence_top_at": "Γ", "distance_to_the_next_valence_band_of_its_spin_eV": 0.03}, "ground_state": {"method": "r²SCAN+U", "program": "dft", "energy_above_hull_meV_per_atom": 25, "magnetic_order": "antiferromagnetic", "kind_of_order_is_decided_in_this_method": false}, "notes_on_the_results": {"notes": ["The conduction band comes within 0.02 eV of its bottom at Γ too.", "Electrons, whose edge lies at the zone-boundary point k = (0.5, 0, 0.5): 250 mₑ in the ab plane and 170 along c, with a harmonic mean of 220. Their band comes within 0.02 eV of that edge at Γ, where the gap counts as direct. Their density-of-states mass, with all bands and valleys, is 35.0 mₑ. At the edge's own wavevector, the next band of its spin lies 0.02 eV higher. Among the states within 0.1 eV of the edge, that vertical distance falls to zero.", "The gap of these bands, 1.68 eV, is well under HSE06's, 3.04, but HSE06 can overstate the gaps of such compounds, so either may be the nearer."], "on_the_method": {"known_error": "We have no test on magnets or on bands as narrow as its electrons', whose masses depend strongly on the functional and the U, and whose real carriers often hop as small polarons."}}, "run_times": {"this_property": ["r²SCAN+U single point with band energies, 6 runs (36 atoms, 98 k-points, spin-polarised): from 19 s (bands at 13 k-points) to 13 min (bands at 320 k-points) on 16 vCPUs, summing to 25 min.", "BoltzTraP2, band interpolation and Boltzmann transport (36 atoms, 12 bands, 182 irreducible k-points): 7 s on 4 vCPUs (Intel Xeon).", "Together these used 6.7 vCPU-hours."]}}